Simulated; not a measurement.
{"formula": "C7H3FIN", "space_group": "P-1", "property": "electric field gradients and quadrupole couplings", "method": {"name": "r²SCAN+rVV10", "program": "dft", "known_error": "In our tests on 74 crystals, 83 quadrupole couplings of various elements lay typically 10% from the measured ones, and within 25% four times in five, though small ones can be far off."}, "notes": ["The gradients are for atoms at rest. Vzz is the tensor's principal value of largest size. A coupling is the size of eQVzz/h, for the isotope's tabulated quadrupole moment Q (Stone, IAEA, INDC(NDS)-0833, 2021). A site's number counts its element's sites in the structure's order.", "Spin–orbit coupling is left out, which can move the gradients at and beside I. In our tests it moved some heavy elements' by next to nothing, and Bi's in Bi₂Se₃ by over half.", "Our tests had no ²H, and no ¹⁴N in a molecule. Where water or a CH₃, NH₃ or NH₄ group turns, a measured coupling is an average, and can be far smaller.", "The remaining notes are on the crystal's structure and ground state.", "In a crystal of molecules, the gap in r²SCAN+rVV10 was typically 35 to 45% narrower than by G₀W₀ in our tests."], "caution": "Some of these results are doubtful; see the notes after them.", "values": {"sites": {"C1": {"Vzz_1e21_V_per_m2": -1.09, "asymmetry": 0.93}, "C2": {"Vzz_1e21_V_per_m2": -2.69, "asymmetry": 0.07}, "C3": {"Vzz_1e21_V_per_m2": 3.56, "asymmetry": 0.05}, "C4": {"Vzz_1e21_V_per_m2": -3.53, "asymmetry": 0.07}, "C5": {"Vzz_1e21_V_per_m2": 2.62, "asymmetry": 0.37}, "C6": {"Vzz_1e21_V_per_m2": -4.22, "asymmetry": 0.75}, "C7": {"Vzz_1e21_V_per_m2": 2.43, "asymmetry": 0.3}, "C8": {"Vzz_1e21_V_per_m2": 2.33, "asymmetry": 0.28}, "C9": {"Vzz_1e21_V_per_m2": -2.73, "asymmetry": 0.08}, "C10": {"Vzz_1e21_V_per_m2": 2.54, "asymmetry": 0.31}, "C11": {"Vzz_1e21_V_per_m2": 3.58, "asymmetry": 0.06}, "C12": {"Vzz_1e21_V_per_m2": -4.17, "asymmetry": 0.74}, "C13": {"Vzz_1e21_V_per_m2": -1.09, "asymmetry": 0.86}, "C14": {"Vzz_1e21_V_per_m2": -3.47, "asymmetry": 0.08}, "H1": {"Vzz_1e21_V_per_m2": 2.85, "asymmetry": 0.04, "isotope": "2H", "quadrupole_coupling_size_MHz": 0.197, "highest_NQR_line_MHz": 0.15}, "H2": {"Vzz_1e21_V_per_m2": 2.84, "asymmetry": 0.06, "isotope": "2H", "quadrupole_coupling_size_MHz": 0.196, "highest_NQR_line_MHz": 0.15}, "H3": {"Vzz_1e21_V_per_m2": 2.88, "asymmetry": 0.08, "isotope": "2H", "quadrupole_coupling_size_MHz": 0.199, "highest_NQR_line_MHz": 0.153}, "H4": {"Vzz_1e21_V_per_m2": 2.87, "asymmetry": 0.07, "isotope": "2H", "quadrupole_coupling_size_MHz": 0.198, "highest_NQR_line_MHz": 0.152}, "H5": {"Vzz_1e21_V_per_m2": 2.84, "asymmetry": 0.05, "isotope": "2H", "quadrupole_coupling_size_MHz": 0.196, "highest_NQR_line_MHz": 0.15}, "H6": {"Vzz_1e21_V_per_m2": 2.83, "asymmetry": 0.05, "isotope": "2H", "quadrupole_coupling_size_MHz": 0.195, "highest_NQR_line_MHz": 0.149}, "N1": {"Vzz_1e21_V_per_m2": -7.88, "asymmetry": 0.19, "isotope": "14N", "quadrupole_coupling_size_MHz": 3.9, "highest_NQR_line_MHz": 3.11}, "N2": {"Vzz_1e21_V_per_m2": -7.98, "asymmetry": 0.19, "isotope": "14N", "quadrupole_coupling_size_MHz": 3.94, "highest_NQR_line_MHz": 3.15}, "I1": {"Vzz_1e21_V_per_m2": 116, "asymmetry": 0.07, "Vzz_axis": "towards a neighbouring C", "isotope": "127I", "quadrupole_coupling_size_MHz": 1923, "highest_NQR_line_MHz": 576}, "I2": {"Vzz_1e21_V_per_m2": 115, "asymmetry": 0.11, "Vzz_axis": "towards a neighbouring C", "isotope": "127I", "quadrupole_coupling_size_MHz": 1917, "highest_NQR_line_MHz": 574}, "F1": {"Vzz_1e21_V_per_m2": 27.5, "asymmetry": 0.2}, "F2": {"Vzz_1e21_V_per_m2": 27.6, "asymmetry": 0.2}}}, "structure": {"cell": {"a": 7.885, "b": 7.758, "c": 13.569, "alpha": 83.22, "beta": 82.58, "gamma": 63.15}, "sites": [["C", "2i", 0.031, 0.2684, 0.4681], ["C", "2i", 0.0497, 0.3605, 0.3747], ["C", "2i", 0.1098, 0.1702, 0.9411], ["C", "2i", 0.1298, 0.7635, 0.4969], ["C", "2i", 0.1228, 0.1225, 0.0429], ["C", "2i", 0.1795, 0.206, 0.53], ["C", "2i", 0.2109, 0.3891, 0.3463], ["C", "2i", 0.2412, 0.0487, 0.8714], ["C", "2i", 0.27, 0.951, 0.0762], ["C", "2i", 0.3407, 0.2328, 0.5031], ["C", "2i", 0.3549, 0.3251, 0.4104], ["C", "2i", 0.3868, 0.8791, 0.906], ["C", "2i", 0.4068, 0.826, 0.0077], ["C", "2i", 0.4382, 0.3498, 0.9633], ["H", "2i", -0.0059, 0.3053, 0.9165], ["H", "2i", 0.0164, 0.2189, 0.0951], ["H", "2i", 0.2247, 0.4606, 0.2744], ["H", "2i", 0.2324, 0.0833, 0.7921], ["H", "2i", 0.452, 0.1838, 0.5532], ["H", "2i", 0.4805, 0.3485, 0.3881], ["N", "2i", 0.2581, 0.7924, 0.464], ["N", "2i", 0.3101, 0.4944, 0.9419], ["I", "2i", 0.1616, 0.5494, 0.7238], ["I", "2i", 0.2833, 0.8755, 0.2293], ["F", "2i", 0.161, 0.1178, 0.6188], ["F", "2i", 0.4841, 0.2411, 0.1589]], "relaxed_in": "r²SCAN+rVV10", "starting_structure": "a measured one from the Crystallography Open Database"}, "ground_state": {"method": "r²SCAN+rVV10", "program": "dft", "energy_above_hull_meV_per_atom": 396, "magnetic_order": "none"}, "notes_on_the_results": {"notes": ["By Löwdin's projections, I1's p orbital along the axis of Vzz holds 1.05 electrons, and the two across it 1.93 each on average; I2's p orbital along the axis of Vzz holds 1.05 electrons, and the two across it 1.94 each on average. These counts move charge from anions to cations, so they compare only between sites with like neighbours, and to about 0.03 electron. In our tests such counts followed large changes of a gradient, but not always those of about 10%.", "Where the asymmetry is near 1, Vzz's sign and axis say little.", "The remaining notes are on the crystal's structure and ground state.", "Its volume ends 6% smaller than in the measured structure from which it began. The calculation leaves out thermal and zero-point expansion."]}, "run_times": {"this_property": ["r²SCAN+rVV10 single point with electric field gradients (52 atoms, 60 k-points): 30 s on 16 vCPUs (Intel Xeon).", "r²SCAN+rVV10 single point (52 atoms, 60 k-points): 52 s on 16 vCPUs (Intel Xeon).", "Together these used 22 vCPU-minutes."]}}